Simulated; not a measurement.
{"formula": "SnTa3Se6", "space_group": "P6_3/mcm", "property": "Mössbauer parameters", "of": {"nucleus": "119Sn"}, "method": {"name": "r²SCAN", "program": "dft", "known_error": "In our tests its isomer shifts missed 27 measured ones by 0.12 mm/s on average, and its splittings were typically a quarter off, and too large for tin(II)."}, "notes": ["The parameters are for atoms at rest. Velocities are for the γ ray of 23.87 keV. The splitting has the sign of eQVzz, for the excited level's tabulated quadrupole moment Q of −132 mb (Stone, IAEA, INDC(NDS)-0833, 2021).", "The isomer shift is against CaSnO₃ or SnO₂, from the density at the nucleus by a straight line that is fitted to the measured shifts of 27 sites. How well it ranks similar crystals hasn't been tested.", "Spin–orbit coupling is left out, which can move the gradients at and beside Sn and Ta. In our tests it moved some heavy elements' by next to nothing, and Bi's in Bi₂Se₃ by over half."], "values": {"sites": {"Sn": {"isomer_shift_mm_per_s": 3.79, "quadrupole_splitting_mm_per_s": -0.08, "Vzz_1e21_V_per_m2": 0.93, "asymmetry": 0, "Vzz_axis": "along c"}}}, "structure": {"cell": {"a": 6.034, "c": 15.178}, "sites": [["Sn", "2b", 0, 0, 0], ["Ta", "2a", 0, 0, 0.25], ["Ta", "4c", "1/3", "2/3", 0.25], ["Se", "12k", 0.3368, 0, 0.1412]], "relaxed_in": "r²SCAN", "starting_structure": "a guess, made by putting other elements into another crystal's structure, and relaxing or resizing it with learned potentials"}, "ground_state": {"method": "r²SCAN", "program": "dft", "energy_above_hull_meV_per_atom": 7, "magnetic_order": "none"}, "notes_on_the_results": {"notes": ["By Löwdin's projections, Sn's valence shell holds 1.89 s and 1.66 p electrons, of which the p orbital along the axis of Vzz holds 0.55 electrons, and the two across it 0.55 each on average. These counts move charge from anions to cations, so they compare only between sites with like neighbours, and to about 0.03 electron. In our tests an imbalance of under 0.2 electron followed the gradient poorly. In a few test crystals an s electron was worth about +3.6 mm/s of shift, and a p electron −0.4."]}, "run_times": {"this_property": ["r²SCAN single point with electric field gradients, 2 runs (20 atoms): 13 s (256 k-points) and 24 s (605 k-points) on 16 vCPUs (Intel Xeon).", "r²SCAN single point (20 atoms, 256 k-points): 29 s on 16 vCPUs (Intel Xeon).", "Together these used 18 vCPU-minutes."]}}